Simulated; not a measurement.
{"formula": "Sb2TeSe5", "space_group": "Cmcm", "property": "surface energy and work function", "of": {"face": "(1 1 0)", "termination": "2 Se, with Sb2Te at 0.65 Å beneath it as cut"}, "method": {"name": "r²SCAN+rVV10 on a slab", "program": "dft", "known_error": "In our r²SCAN tests, work functions were 0.2 eV too low on average and up to 0.7 (37 faces of 16 crystals), and five elements' mean surface energies within 21% of measurement; compounds' are untested."}, "notes": ["The surface stress is rough: in our test on one face of a metal, it went from 0.8 to 1.9 N/m with the mesh and the thickness.", "The cut breaks 8.3 Sb–Se (2.84 to 3.12 Å) and 2.1 Te–Se (2.88 Å) bonds per nm², for the two new faces together.", "The slab is bare and stoichiometric. A learned potential (PET-OMat) chose its cut and starting positions, from which r²SCAN+rVV10 relaxed it, with its middle held. A reconstruction may have been missed, and no other thickness was tried.", "The values leave out spin–orbit coupling."], "caution": "Some of these results are doubtful; see the notes after them.", "values": {"surface_energy_J_per_m2": 0.23, "work_function_eV": null, "tensile_surface_stress_averaged_over_directions_N_per_m": -0.1, "outer_atoms_move_out_from_slab_middle_A": {"Se": 0.17}}, "structure": {"cell": {"a": 5.685, "b": 13.475, "c": 13.246}, "sites": [["Sb", "8f", 0, 0.1732, 0.0562], ["Te", "4c", 0, 0.8169, 0.25], ["Se", "4c", 0, 0.2824, 0.25], ["Se", "8f", 0, 0.0515, 0.6132], ["Se", "8f", 0, 0.3344, 0.5568]], "relaxed_in": "r²SCAN+rVV10", "starting_structure": "a calculated one from the Alexandria database", "slab": {"atoms": 48, "thickness_A": 15.7, "surface_cell": {"a": 7.31, "b": 13.25, "gamma": 90.0}}}, "ground_state": {"method": "r²SCAN+rVV10", "program": "dft", "energy_above_hull_meV_per_atom": 125, "magnetic_order": "none"}, "notes_on_the_results": {"notes": ["The crystal has next to no gap, but the slab has one of 0.41 eV, and its Fermi level is taken at the middle of that. So its levels are unreliable, and aren't given as values.", "The atoms of so soft a crystal can stay where the learned potential left them, with forces under the limit, so the outer atoms' moves are unsure.", "Another cut of this face, which the learned potential puts about as low or lower, wasn't calculated to the end or failed a check."]}, "run_times": {"this_property": ["The learned potential PET-OMat, first guess at the structure, which DFT may not use (16 atoms): 9 s on 4 vCPUs (Intel Xeon).", "The learned potential PET-OMat, screening and relaxations of candidate slabs, 3 runs (at most 112 atoms): from 95 s (1 face) to 12 min (15 faces) on 16 vCPUs (AMD EPYC), summing to 15 min.", "r²SCAN+rVV10 relaxation in a fixed cell, 4 runs (cell with vacuum): from 61 s (32 atoms, 21 k-points, 6 steps) to 2.5 min (64 atoms, 9 k-points, 10 steps) on 16 vCPUs, summing to 7.8 min.", "r²SCAN+rVV10 single point, 4 runs: from 49 s (16 atoms, 520 k-points) to 2.7 min (16 atoms, 575 k-points) on 16 vCPUs, summing to 6.7 min.", "r²SCAN+rVV10 single point (64 atoms, 25 k-points, cell with vacuum): 6 s on one H100 GPU.", "r²SCAN+rVV10 single point, 2 runs: 56 s (16 atoms, 500 k-points) and 2.4 min (32 atoms, 50 k-points, cell with vacuum) on 4 vCPUs.", "r²SCAN+rVV10 relaxation in a fixed cell (48 atoms, 15 k-points, cell with vacuum, 7 steps): 82 s on 16 vCPUs (AMD EPYC).", "r²SCAN+rVV10 single point (48 atoms, 40 k-points, cell with vacuum): 77 s on 16 vCPUs (AMD EPYC).", "r²SCAN+rVV10 single point with band energies, 3 runs (cell with vacuum): from 2.1 min (64 atoms, 25 k-points, bands at 12 k-points) to 4.0 min (48 atoms, 40 k-points, bands at 14 k-points) on 16 vCPUs, summing to 8.3 min.", "Together these used 11 vCPU-hours and 6 s of an H100.", "These runs were for 5 cuts of its faces together."]}}